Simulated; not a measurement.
{"formula": "Na5Zr2F13", "space_group": "C2/m", "property": "orbital make-up of the electronic states", "method": {"name": "r²SCAN, with Löwdin's projections of the states", "program": "our DFT code", "known_error": "In our tests on 61 crystals, our DFT code and VASP agreed within 0.05 eV on a centre and 1 point on a share nine times in ten, but another choice of orbitals often changes a share by 10 to 60% of itself, and typically moves a centre by 0.1 eV, or by 0.3 for an early metal's d and 0.7 for a metal's p."}, "notes": ["Our DFT code projects the states on free atoms' orbitals, made orthogonal by Löwdin's method, and our own script averages over energy, so counts and shares are approximate.", "A shell's centre is the mean energy of the middle 80% of its filled states, over all its element's atoms, and its marks are the means around their 10% and 90% points. Its count includes its share of the bonds, so a formally empty shell has one too.", "What a shell has below the lowest energy that is counted, as in the 2s bands of N, O and F, is left out, so its count can be short.", "Energies are from the valence-band top, and states are counted down to −12 eV. A shell may have gaps between its marks, so its centre is a mean and needn't be a level. Weight in a distant band can pull a mark far out, and the centre too.", "The shares of the highest filled and the lowest empty state are means over any states that are degenerate with them. Those within 0.3 eV can differ, since a flatter band nearby can outweigh that state.", "The rest of the states lies in shells that aren't named, such as most elements' outer s, or in no orbital, as between the atoms. Most metals' empty p shells aren't projected on, so their neighbours' counts and shares take in part of that weight.", "The remaining notes are on the crystal's structure and ground state.", "The gap of a halide in r²SCAN is typically 25 to 35% too narrow, by our tests."], "caution": "The crystal's structure or ground state is in some doubt; see the notes after the results.", "values": {"filled_shells": {"Zr 4d": {"electrons_per_atom": 1.5, "centre_eV": -2.61, "lower_mark_eV": -3.2, "upper_mark_eV": -1.9}, "F 2p": {"electrons_per_atom": 5.6, "centre_eV": -1.39, "lower_mark_eV": -2.7, "upper_mark_eV": -0.3}}, "shares_within_0.3_eV_of_the_valence_band_top_percent": {"F 2p": 100}, "shares_within_0.3_eV_of_the_conduction_band_bottom_percent": {"Zr 4d": 82, "F 2p": 14, "the rest": 4}, "shares_of_the_highest_filled_state_percent": {"F 2p": 100}, "shares_of_the_lowest_empty_state_percent": {"Zr 4d": 84, "F 2p": 12, "the rest": 4}}, "structure": {"cell": {"a": 11.559, "b": 5.485, "c": 8.403, "beta": 97.22}, "sites": [["Na", "2a", 0, 0, 0], ["Na", "4i", 0.1642, 0, 0.4278], ["Na", "4i", 0.2778, 0, 0.8454], ["Zr", "4i", 0.4266, 0, 0.255], ["F", "2d", 0, 0.5, 0.5], ["F", "8j", 0.0623, 0.261, 0.249], ["F", "8j", 0.134, 0.2729, 0.9312], ["F", "8j", 0.1821, 0.2616, 0.6431]], "relaxed_in": "r²SCAN", "starting_structure": "a calculated one from the Materials Project"}, "ground_state": {"method": "r²SCAN", "program": "our DFT code", "energy_above_hull_meV_per_atom": 0, "magnetic_order": "none"}, "notes_on_the_results": {"notes": ["The remaining notes are on the crystal's structure and ground state.", "Learned potentials relaxed some other structures of this formula and put them higher, and DFT didn't calculate them, so one may still be lower."]}, "run_times": {"this_property": ["Our DFT code, r²SCAN single point with density of states (20 atoms, 75 k-points, 847-point k-mesh for the density of states): 31 s on 16 vCPUs (AMD EPYC)."]}}